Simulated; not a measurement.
{"formula": "Ca4InSnP2", "space_group": "Amm2", "property": "electric field gradients and quadrupole couplings", "method": {"name": "r²SCAN+rVV10", "program": "dft", "known_error": "In our tests on 74 crystals, 83 quadrupole couplings of various elements lay typically 10% from the measured ones, and within 25% four times in five, though small ones can be far off."}, "notes": ["The gradients are for atoms at rest. Vzz is the tensor's principal value of largest size. A coupling is the size of eQVzz/h, for the isotope's tabulated quadrupole moment Q (Stone, IAEA, INDC(NDS)-0833, 2021). A site's number counts its element's sites in the structure's order.", "Spin–orbit coupling is left out, which can move the gradients at and beside In and Sn. In our tests it moved some heavy elements' by next to nothing, and Bi's in Bi₂Se₃ by over half."], "values": {"sites": {"Ca1": {"Vzz_1e21_V_per_m2": -3.62, "asymmetry": 0.21, "isotope": "43Ca", "quadrupole_coupling_size_MHz": 3.57, "highest_NQR_line_MHz": 0.762}, "Ca2": {"Vzz_1e21_V_per_m2": 3.29, "asymmetry": 0.34, "isotope": "43Ca", "quadrupole_coupling_size_MHz": 3.25, "highest_NQR_line_MHz": 0.688}, "Ca3": {"Vzz_1e21_V_per_m2": 3.79, "asymmetry": 0.11, "isotope": "43Ca", "quadrupole_coupling_size_MHz": 3.73, "highest_NQR_line_MHz": 0.799}, "Ca4": {"Vzz_1e21_V_per_m2": -4.05, "asymmetry": 0.28, "isotope": "43Ca", "quadrupole_coupling_size_MHz": 4.0, "highest_NQR_line_MHz": 0.85}, "In": {"Vzz_1e21_V_per_m2": -4.35, "asymmetry": 0.74, "Vzz_axis": "along a", "isotope": "115In", "quadrupole_coupling_size_MHz": 81.3, "highest_NQR_line_MHz": 12.9}, "Sn": {"Vzz_1e21_V_per_m2": 11.0, "asymmetry": 0.3}, "P1": {"Vzz_1e21_V_per_m2": -1.73, "asymmetry": 0.37}, "P2": {"Vzz_1e21_V_per_m2": -2.15, "asymmetry": 0.14}}}, "structure": {"cell": {"a": 5.434, "b": 4.033, "c": 20.591}, "sites": [["Ca", "2a", 0, 0, 0], ["Ca", "2a", 0, 0, 0.1896], ["Ca", "2b", 0.5, 0, 0.3799], ["Ca", "2b", 0.5, 0, 0.5711], ["In", "2a", 0, 0, 0.8278], ["Sn", "2b", 0.5, 0, 0.7443], ["P", "2a", 0, 0, 0.597], ["P", "2b", 0.5, 0, 0.9722]], "relaxed_in": "r²SCAN+rVV10", "starting_structure": "a calculated one from the Open Quantum Materials Database"}, "ground_state": {"method": "r²SCAN+rVV10", "program": "dft", "energy_above_hull_meV_per_atom": 142, "magnetic_order": "none"}, "notes_on_the_results": {"notes": ["By Löwdin's projections, In's p orbital along the axis of Vzz holds 0.69 electrons, and the two across it 0.70 each on average. These counts move charge from anions to cations, so they compare only between sites with like neighbours, and to about 0.03 electron. In our tests an imbalance of under 0.2 electron followed the gradient poorly.", "At Ca1, Ca2, Ca3, Ca4, Sn, P1 and P2, a coarser mesh of k-points may change the gradient by up to a quarter, or by 0.04 × 10²¹ V/m² where it is small."]}, "run_times": {"this_property": ["r²SCAN+rVV10 single point with electric field gradients, 2 runs (8 atoms): 22 s (1,800 k-points) and 38 s (960 k-points) on 16 vCPUs.", "r²SCAN+rVV10 single point (8 atoms, 400 k-points): 21 s on 16 vCPUs (Intel Xeon).", "Together these used 22 vCPU-minutes."]}}